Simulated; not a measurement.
{"material": "amorphous Ta₉₁Hf₉ oxide", "nominal_atomic_percent": {"Hf": 2.6, "O": 71.06, "Ta": 26.34}, "how_its_cells_were_made": "The learned potential PET-MAD-S 1.6 cooled 6 melts of about 99 atoms (starting temperature 4100 to 4500 K) at 91 to 99 K/ps, with its pressure corrected to DFT's, to 45% of their starting temperature, and then to 300 K in a few ps. VASP, in r²SCAN+rVV10 without spin, then relaxed each glass's atoms and volume at 0 K. Springs kept the hot anions from pairing. So fast a quench leaves more disorder than a real glass has, and the composition may really crystallise or unmix.", "cell": "Number 3 of 6. One cell's values scatter about the glass's.", "atoms_in_the_cell": {"Hf": 3, "O": 71, "Ta": 26}, "structure": {"method": "A learned potential's quench, last relaxed in r²SCAN+rVV10 by our DFT code.", "cubic_cell_side_angstrom": 11.221, "positions_angstrom": {"Hf": [[2.27, 2.87, 9.18], [9.56, 6.96, 5.95], [9.4, 1.14, 6.46]], "O": [[2.26, 11.2, 1.46], [11.06, 8.39, 2.6], [2.19, 7.53, 9.16], [5.83, 9.52, 6.11], [2.68, 4.23, 3.78], [3.61, 9.41, 4.65], [6.98, 7.22, 1.74], [5.65, 10.53, 2.33], [2.21, 10.21, 8.84], [4.99, 11.11, 8.02], [4.79, 5.2, 2.61], [8.04, 6.79, 4.67], [3.87, 10.19, 10.62], [5.05, 6.26, 4.7], [8.35, 9.58, 3.32], [3.74, 0.67, 3.49], [1.63, 6.2, 2.78], [5.97, 7.13, 6.76], [5.41, 1.93, 1.29], [0.74, 4.15, 5.57], [1.2, 8.98, 6.75], [11.15, 10.71, 10.12], [6.34, 0.49, 4.7], [8.49, 7.08, 7.91], [1.55, 1.32, 10.17], [5.68, 2.32, 9.66], [8.06, 11.05, 6.97], [10.97, 0.29, 7.64], [0.52, 3.01, 8.2], [9.63, 4.95, 6.66], [3.01, 6.35, 0.52], [6.66, 4.48, 4.52], [9.65, 8.4, 10.96], [6.33, 4.79, 8.28], [10.66, 6.17, 4.33], [2.09, 5.36, 7.95], [7.8, 5.03, 2.45], [4.62, 6.55, 9.21], [7.69, 9.85, 0.67], [10.0, 0.29, 4.74], [4.97, 2.71, 4.06], [5.93, 8.65, 9.05], [2.76, 8.67, 2.27], [0.78, 4.2, 1.73], [5.92, 8.2, 3.77], [2.99, 6.91, 5.63], [10.65, 5.54, 9.15], [6.18, 2.0, 6.94], [10.07, 3.73, 3.43], [3.95, 4.1, 9.56], [1.31, 9.04, 0.13], [1.0, 10.43, 3.93], [3.51, 3.54, 0.82], [9.04, 0.65, 10.48], [5.6, 5.27, 0.14], [7.61, 6.67, 10.16], [0.39, 6.55, 0.31], [7.34, 3.6, 0.23], [9.37, 5.5, 0.1], [0.26, 6.64, 6.76], [9.31, 2.12, 8.26], [3.52, 2.22, 7.86], [10.56, 2.94, 10.72], [4.34, 4.23, 6.46], [10.18, 10.7, 1.81], [10.06, 8.78, 5.26], [8.57, 2.62, 5.47], [10.55, 8.41, 8.62], [3.73, 8.52, 7.33], [7.44, 2.06, 2.94], [1.59, 4.5, 10.34]], "Ta": [[11.18, 4.68, 0.1], [0.1, 4.71, 7.32], [8.19, 3.43, 3.84], [3.09, 4.96, 1.92], [5.41, 3.3, 11.2], [9.53, 7.03, 9.61], [4.45, 4.36, 4.64], [10.3, 9.93, 3.8], [6.67, 6.31, 3.58], [9.48, 10.25, 0.2], [5.19, 3.2, 7.95], [0.47, 9.86, 8.21], [7.45, 5.46, 0.56], [6.92, 9.17, 2.29], [6.29, 0.06, 6.5], [6.43, 6.7, 8.45], [5.53, 1.15, 3.04], [3.0, 5.95, 9.84], [4.69, 8.09, 5.48], [1.21, 7.75, 1.59], [2.04, 10.7, 10.92], [2.69, 10.32, 3.23], [2.07, 7.28, 7.17], [0.43, 4.77, 3.78], [4.37, 9.6, 8.83], [10.47, 1.49, 9.53]]}}, "density": {"method": "The volume that VASP's r²SCAN+rVV10 gave after the learned potential's quench.", "known_error": "It was 4% from the measured density (root mean square) in 45 oxide glasses and dense films.", "g_per_cm3": 7.49}, "thermal_conductivity": {"method": "Calculated by the harmonic theory of Allen and Feldman, in r²SCAN+rVV10 without spin, by our plane-wave PAW DFT code. That relaxed the cell's atoms again at its volume, to 0.003 eV/Å, and found its force constants by perturbation theory, at 500 eV and Γ. They were interpolated to 4×4×4 wavevectors, with the long-ranged forces of the Born charges. A mode's diffusivity sums its couplings to the others by the heat flux, and we gave that sum's delta function a Gaussian's standard deviation of 1.1 meV, which is four spacings of the lower half of the modes. The modes have Bose–Einstein statistics, and the structure is frozen at every temperature. Anharmonicity, the long free paths of sound waves, any electrons' heat and a film's interfaces are left out.", "known_error": "It usually reads low, and it failed its check on films. For about 55 bulk oxide glasses at room temperature, it gave a median 0.8 of the measured value, and 0.65 to 1.1 for eight in ten. About a quarter of those were measured as diffusivities, which we multiplied by our own heat capacities. For 19 oxide and nitride films the median was 0.8 too, but that range was 0.5 to 1.6, and it predicted the changes between one laboratory's films no better than assuming none. In–Zn and In–Ga–Zn oxides read 0.45 to 0.75, and no oxide of Hf or Zr could be checked. Other temperatures are nearly unchecked, and the cold values can be much lower still, as Si₃N₄'s was at 100 K.", "at_300_k_w_per_m_k": 0.641, "along_x_y_and_z_at_300_k_w_per_m_k": [0.594, 0.636, 0.693], "by_temperature_w_per_m_k": {"100 K": 0.343, "150 K": 0.457, "200 K": 0.538, "250 K": 0.597, "300 K": 0.641, "400 K": 0.699, "500 K": 0.733, "600 K": 0.755}}, "dielectric_response": {"method": "Perturbation theory in r²SCAN+rVV10 by our DFT code, on a shifted 2×2×2 mesh, with the ions' part from the harmonic modes at Γ. One soft mode can dominate that part in a cell.", "known_error": "These weren't themselves checked against measurements. In 356 oxide cells both constants were a median 2% above those of a method in VASP, whose static constant erred by about 25% against measured oxides. That one was 1.6 to 1.8 times too high for five of nine films with much La or Zr, and only 0.4 to 0.6 of the four highest measured constants, those of Nb₂O₅, SrTa₂O₆, LaLuO₃ and a bismuth borate.", "electronic_dielectric_constant": 4.16, "static_dielectric_constant": 16.5, "mean_born_charges_e": {"Hf": 5.4, "O": -2.44, "Ta": 6.04}}, "run_times": ["r²SCAN+rVV10 relaxation, perturbation theory with a field and Allen–Feldman sums in our DFT code (100 atoms): 742 s on 16 vCPUs (AMD EPYC)."]}